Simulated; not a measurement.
{"formula": "BaSi4O9", "space_group": "P321", "property": "point defect", "of": {"defect": "interstitial O"}, "method": {"name": "r²SCAN supercell at one k-point, searched from several starting structures in PBEsol, relaxed in VASP, given its energies by single points in our DFT code, corrected for its size, and set against HSE06's band edges", "program": "VASP 6.6.1 for the supercells' structures, with our DFT code for their energies, our DFT code for the band edges and the permittivity, and pydefect 0.10.1 for the correction", "known_error": "This sort of defect wasn't checked systematically, but donors' levels deeper than 0.1 eV were 0.4 eV from measured ones on average, and anion vacancies' 0.6 eV; formation energies were 0.5 eV off for Schottky and Frenkel pairs, nearly all in halides, and a like calculation of neutral oxygen vacancies was 0.8 eV off. All those tests but the oxygen vacancies' had VASP's energies for the supercells, and not our DFT code's. The cells weren't relaxed again in our DFT code, which would usually change the energies only slightly. A capture's relaxation and emission peak are more sensitive to that."}, "notes": ["Charges from +2 to −2 were calculated, in a supercell of 126 atoms whose images lie 11.3 Å apart. There, at one mean-value k-point, away from Γ, VASP relaxed 20 defect structures with PBEsol, and then, with r²SCAN, the best at each charge that the defect held. A relaxation stops, often at its first step in the second functional, once it is predicted to gain under 4 meV more in the first or 8 meV in the second, and that gain is counted. One that runs out of steps may have up to 50 meV left. The size correction (after Kumagai and Oba) uses a static permittivity of 8.3 to 9.2 by axis.", "The remaining notes are on the crystal's structure and ground state.", "The measured crystal that matches it was made under high pressure, and may be only metastable at normal pressure.", "A real form can lie above another if it is made at high pressure or temperature. DFT can also misrank two forms, as r²SCAN puts rutile above anatase, and hcp Co above bcc.", "The gap in r²SCAN is typically 20 to 30% too narrow, by our tests."], "values": {"host_band_gap_eV": 6.45, "stable_charges": [2, 0, -1, -2], "transition_levels": [{"charges": "+2/0", "above_valence_band_eV": 1.11, "below_conduction_band_eV": 5.34}, {"charges": "0/-1", "above_valence_band_eV": 3.36, "below_conduction_band_eV": 3.09}, {"charges": "-1/-2", "above_valence_band_eV": 4.56, "below_conduction_band_eV": 1.89}], "formation_energy_with_fermi_level_at_valence_band_top_eV": {"+2": 0.9, "+1": 2.35, "0": 3.12, "-1": 6.47, "-2": 11.03}, "formation_energy_with_fermi_level_in_mid_gap_eV": 3.12, "growth_for_these_energies": {"favours_the_defect": "most", "chemical_potentials_from_elements_at_0_K_eV": {"O": -1.1}, "in_equilibrium_with": ["the phases into which the crystal would decompose, in its place", "O₂ gas at 1000 K and 1 bar"]}, "opposite_growth": {"chemical_potentials_from_elements_at_0_K_eV": {"O": -4.53}, "in_equilibrium_with": ["the phases into which the crystal would decompose, in its place", "elemental Si", "solid SiO₂ from the Materials Project"], "adds_to_formation_energy_eV": 3.43}, "unpaired_electrons": {"+2": 2, "0": 0, "-1": 1, "-2": 0}, "capture_of_a_carrier": {"charge_before": -1, "captures": "hole", "zero_phonon_line_eV": 3.36, "relaxation_energy_eV": null, "mean_phonon_energy_meV": null, "huang_rhys_factor": null, "classical_barrier_to_nonradiative_capture_eV": null, "emission_peak_if_radiative_eV": null, "emission_width_at_300_K_eV": null}}, "structure": {"cell": {"a": 11.266, "c": 4.487}, "sites": [["Ba", "3e", 0.3343, 0, 0], ["Si", "1a", 0, 0, 0], ["Si", "2d", "1/3", "2/3", 0.9032], ["Si", "3f", 0.8188, 0, 0.5], ["Si", "6g", 0.1477, 0.6649, 0.4125], ["O", "3f", 0.5289, 0, 0.5], ["O", "6g", 0.0713, 0.1491, 0.7657], ["O", "6g", 0.1114, 0.7863, 0.33], ["O", "6g", 0.186, 0.6018, 0.1308], ["O", "6g", 0.2586, 0.7406, 0.6759]], "relaxed_in": "r²SCAN", "starting_structure": "a measured one from the Crystallography Open Database"}, "ground_state": {"method": "r²SCAN", "program": "our DFT code", "energy_above_hull_meV_per_atom": 30, "magnetic_order": "none"}, "notes_on_the_results": {"notes": ["Aligned by the mean electrostatic potential, HSE06's valence-band top lies 0.86 eV below r²SCAN's, and its conduction-band bottom 0.31 eV above r²SCAN's, whose gap is 5.29 eV with the supercell's settings. Unless it is said below, a deep level stays put while those edges move, so its depth changes by that edge's shift.", "The formation energies and levels are from single points in our DFT code with r²SCAN, at the same k-point, on the structures that VASP relaxed: the perfect cell's and the defect's at charges of +2, +1, 0, −1 and −2. The elements' energies are our DFT code's too, as the chemical potentials are. The structures, the spins, the orbitals that decide which states count and the relaxation that follows a capture are VASP's. So are r²SCAN's own gap and band edges above, and the energy by which the perfect crystal traps a carrier, which therefore compares only roughly with the energies here.", "The level (+2/0) takes more than one electron at once (negative U), and there the charge +1 lies 0.34 eV higher.", "At a charge of −2, it has 2 Ba at 2.26 Å and 4 O at 2.61 to 2.66 Å. At a charge of −1, with one unpaired electron and 91% of the atoms' spin on two O, it has 1 Si at 1.61 Å, and one O atom has moved 1.1 Å away from it. At a charge of 0, it has 1 O at 1.47 Å and 1 Si at 1.68 Å, and one O atom has moved 0.8 Å away from it. At a charge of +2, with two unpaired electrons and 91% of the atoms' spin on two O, it has 1 O at 1.24 Å, and 2 Si atoms have moved 0.8 Å away from it.", "These energies put the crystal 30 meV per atom above its competing phases of other formulas, which is within the functional's error, so it is taken as level with them, which narrows the chemical potentials' range or fixes them. From its element at 0 K, whatever else that would form, it costs 1.10 eV less.", "At a charge of −1 the defect can capture a hole from the valence-band top, which frees 3.36 eV. The energy that the atoms then give to phonons is uncertain, since before they move the captured carrier may lie partly in a band, so it isn't given, and nor is what follows from it. Any error in HSE06's gap passes into these energies. The hole is taken from its band's edge, though by this method it first traps itself in this crystal, by 0.83 eV, which would lower the zero-phonon line by as much.", "O₂ is taken as no richer than at 1000 K and 1 bar, and all else is at 0 K. With the Fermi level less than 0.94 eV below the conduction-band bottom its energy is below zero, so it would form until it had pushed the Fermi level back.", "Each charge's spin was chosen at a k-point that splits degenerate levels, and in PBEsol unless another came close there, so a higher one may be the true one. Only its likeliest places were calculated, so a lower one may have been missed. Only the nearest neighbours are listed, so longer bonds may be left out. HSE06 often makes so wide a gap too narrow, by a few tenths of an eV or, in the widest, by over 2 eV, so levels may lie further from one edge or both than is given, and one just inside the true gap may be missed. The edges' error also passes into the formation energies of charged states, and of those with a shallow or localised carrier.", "The remaining notes are on the crystal's structure and ground state.", "The crystal's relaxation began in space group P3 with 42 atoms in the primitive cell, and ended within 0.03 Å of the higher symmetry of space group P321.", "Another structure of this formula, one from the Materials Project in space group P-6c2, lies 21 meV per atom below the crystal."]}, "run_times": {"this_property": ["Our DFT code, r²SCAN single point, 7 runs: from 44 s (127 atoms, 1 k-point, charged cell) to 1.7 min (126 atoms, 1 k-point) on 4 vCPUs, summing to 8.3 min.", "Our DFT code, HSE06 single point with band energies (42 atoms, 20 k-points, bands at 1 k-point): 3.0 min on 16 vCPUs (AMD EPYC).", "Our DFT code, r²SCAN single point with band energies (42 atoms, 45 k-points, bands at 4 k-points): 14 s on 16 vCPUs (AMD EPYC).", "Our DFT code, r²SCAN DFPT Γ-point phonons, permittivity and Born charges with their ground state (42 atoms, 20 k-points, further k-points of its own for the field's response): 2.5 min on 16 vCPUs (AMD EPYC).", "pydefect, finite-size charge corrections, 18 runs: 2 to 4 s each on 4 vCPUs, summing to 49 s.", "Its runs, timed or not, include those on the perfect crystal, and any on an element, but not those behind its hull of competing phases."]}}